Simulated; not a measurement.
{"material": "amorphous Si₀.₆La₀.₄O₁.₈ on monolayer MoTe₂", "family": "amorphous insulators on monolayer channels", "design": {"channel": "MoTe2", "host": "Si", "guest": "La", "share": 0.4, "nitrogen": 0}, "what": "one periodic stack of amorphous Si₀.₆La₀.₄O₁.₈ and monolayer MoTe₂, with two interfaces", "formula": "La20Mo12H8O94Si30Te24", "method": "A stack is periodic, with one perfect trigonal prismatic sheet of 12 formula units between the two faces of a film of the insulator. The film was melted and quenched alone by the learned potential PET-MAD, with every mass set to 25 u, and four hydrogens on each face, which extra anions balance (two H₂O in an oxide). Restraints kept it within 21 Å, the anions apart, and each hydrogen on an anion near its face. That potential, with D3's dispersion, laid the sheet on the film and set the stack's height. Then r²SCAN+rVV10 relaxed its atoms for up to about eight steps at Γ, and r²SCAN at one other k-point lined up the sheet and the film's middle by the potentials at their atoms. The insulator's edges are medians over 6 cells of the glass alone, which PET-MAD quenched and r²SCAN relaxed. They are from PBE0 with 1/ε∞ of exact exchange, in one snapshot of PET-MAD's zero-point and 300 K vibrations. The sheet is cut from the 2H crystal, as r²SCAN+rVV10 relaxes that. Its edges are the free sheet's in HSE06, each moved as spin–orbit coupling moves r²SCAN's. The code is our DFT code, but for the crystal, the spin–orbit shifts and the glass's ε∞, which are VASP's.", "check_against_measurements": {"summary": "This method failed its check, against 20 barriers for holes by photoemission on MoS₂ and WS₂ of one or more layers. A change of insulator was 1.31 eV off (root mean square), where 0.5 was allowed and predicting no change gives 1.28. The values were 1.0 eV off, and the worst, one each of TiO₂ and ZnO, 2.5 eV. Three changes of channel on silica were 0.95 eV off, against 0.57. Six conduction edges by internal photoemission were from 0.4 eV too low to 1.4 eV too high. These figures are from before hydrogen was tethered to the anions in the melt. The channel's gap, which the barrier for electrons subtracts, is unchecked, as are the density, the permittivity and the bonds.", "properties": {}}, "caveats": ["The barriers rest on the dipoles of the film's faces, which the potential and the assumed amount of hydrogen set, and the standard errors leave that out. The potential feels no long-range field, and nothing keeps a film unpolarised. So a stack's barriers are for the film's middle, between faces whose own can differ by 2 eV. An insulator that is grown on a sheet may meet it quite differently, and its screening of the sheet's gap isn't included.", "A stack has a gap if r²SCAN gives it over 0.3 eV at its one k-point. The others are averaged in, and the mean is unsound if they are the majority.", "By our own rule, a cell is partly crystallised if its cations' strongest Bragg peak is over half a perfect crystal's. Glassy ones have 0.15 to 0.4 of it, and some lie between.", "The hybrid's gaps of these glasses can miss those of real films by about 2 eV either way. Silica's is 9.9 eV against a measured 8.9 (Afanas'ev and Stesmans, 2000).", "The quick quench leaves defects in some films, such as molecules of water, or silicon with under four anions."], "against_photoemission": "This very pair wasn't compared. In the check's SiO₂ on multilayer MoTe₂, the insulator's conduction edge over the channel's valence edge is 0.28 eV below one group's measured value. This design may miss by another amount.", "this_stack": {"electron_barrier_ev": 2.806, "hole_barrier_ev": 3.175, "r2scan_gap_at_one_k_point_ev": 1.436}, "mean_of_all_stacks": {"electron_barrier_ev": 2.613, "hole_barrier_ev": 3.368, "percent_with_a_gap": 100.0}, "partly_crystallised": false, "strongest_bragg_peak_of_the_cations": 0.172, "closest_pair_across_without_hydrogen": {"atoms": "Te–O", "angstrom": 3.16}, "hydrogens_on_no_anion": 0, "oxygens_with_two_or_more_hydrogens": 0, "silicons_with_under_four_anions": 0, "quench_ps": 14.4, "structure_from_learned_potential": {"lattice_angstrom": [[12.271, 0.0, 0.0], [-6.135, 10.627, 0.0], [0.0, 0.0, 26.18]], "sites_fractional": [["Mo", 0.1769, 0.6779, 0.0593], ["Te", 0.8416, 0.3444, 0.9915], ["Te", 0.8457, 0.3437, 0.1302], ["Mo", 0.345, 0.0136, 0.0598], ["Te", 0.0089, 0.6766, 0.9917], ["Te", 0.0135, 0.6787, 0.1295], ["Mo", 0.1792, 0.1789, 0.0602], ["Te", 0.846, 0.8445, 0.9914], ["Te", 0.8447, 0.8448, 0.1291], ["Mo", 0.346, 0.5115, 0.0592], ["Te", 0.0113, 0.1762, 0.9912], ["Te", 0.0116, 0.1788, 0.1281], ["Mo", 0.5134, 0.8445, 0.0601], ["Te", 0.1769, 0.5098, 0.9911], ["Te", 0.1757, 0.5098, 0.1253], ["Mo", 0.5121, 0.3464, 0.0621], ["Te", 0.1762, 0.0104, 0.992], ["Te", 0.179, 0.0123, 0.1289], ["Mo", 0.6804, 0.6787, 0.0599], ["Te", 0.3472, 0.3441, 0.9913], ["Te", 0.3442, 0.3468, 0.1292], ["Mo", 0.8448, 0.0109, 0.0601], ["Te", 0.5135, 0.6788, 0.9909], ["Te", 0.5124, 0.6768, 0.1277], ["Mo", 0.6785, 0.1786, 0.0614], ["Te", 0.3465, 0.846, 0.9921], ["Te", 0.3445, 0.8446, 0.1269], ["Mo", 0.8454, 0.5107, 0.0617], ["Te", 0.5142, 0.1826, 0.9933], ["Te", 0.5103, 0.1773, 0.1297], ["Mo", 0.0115, 0.8444, 0.0608], ["Te", 0.6789, 0.5105, 0.9933], ["Te", 0.6794, 0.5135, 0.1301], ["Mo", 0.0076, 0.342, 0.0587], ["Te", 0.6784, 0.0126, 0.9917], ["Te", 0.6781, 0.0097, 0.1293], ["O", 0.6841, 0.7607, 0.7386], ["La", 0.4777, 0.9279, 0.8571], ["O", 0.2028, 0.3968, 0.3509], ["Si", 0.1789, 0.067, 0.6629], ["O", 0.6225, 0.2762, 0.2616], ["O", 0.2578, 0.4419, 0.6079], ["O", 0.07, 0.4732, 0.8306], ["O", 0.4786, 0.4878, 0.675], ["Si", 0.2181, 0.5804, 0.8265], ["O", 0.9058, 0.9152, 0.5507], ["O", 0.5312, 0.6661, 0.6113], ["O", 0.0957, 0.4464, 0.4277], ["La", 0.5869, 0.6836, 0.4343], ["O", 0.9424, 0.6538, 0.2835], ["La", 0.5294, 0.8524, 0.3095], ["O", 0.6923, 0.8696, 0.5046], ["Si", 0.0678, 0.3329, 0.3836], ["Si", 0.6836, 0.1627, 0.5127], ["O", 0.6017, 0.4278, 0.8748], ["O", 0.7708, 0.7145, 0.4866], ["O", 0.1849, 0.1179, 0.3363], ["O", 0.1532, 0.5924, 0.6616], ["O", 0.1484, 0.9226, 0.6772], ["O", 0.1441, 0.5707, 0.2654], ["O", 0.1504, 0.1357, 0.7086], ["La", 0.2418, 0.837, 0.6064], ["Si", 0.2531, 0.3741, 0.7981], ["Si", 0.7724, 0.7797, 0.6878], ["O", 0.5844, 0.0503, 0.4749], ["O", 0.7866, 0.8977, 0.6546], ["O", 0.7866, 0.4079, 0.8351], ["O", 0.2988, 0.5093, 0.8275], ["O", 0.3126, 0.5726, 0.5191], ["La", 0.9288, 0.0923, 0.6914], ["O", 0.531, 0.0507, 0.7309], ["O", 0.0776, 0.8485, 0.5738], ["Si", 0.1432, 0.5936, 0.4142], ["La", 0.5268, 0.203, 0.5955], ["O", 0.7649, 0.398, 0.337], ["O", 0.9489, 0.4896, 0.6022], ["O", 0.6552, 0.2801, 0.5189], ["O", 0.5036, 0.4725, 0.4799], ["O", 0.5755, 0.8531, 0.8069], ["O", 0.4233, 0.5467, 0.3824], ["O", 0.5051, 0.2341, 0.7722], ["O", 0.7187, 0.652, 0.6554], ["O", 0.8996, 0.9502, 0.4519], ["O", 0.2879, 0.0272, 0.4575], ["Si", 0.0171, 0.4988, 0.5475], ["Si", 0.3729, 0.3425, 0.4861], ["O", 0.149, 0.056, 0.5226], ["Si", 0.8633, 0.3106, 0.7141], ["O", 0.0992, 0.7715, 0.7527], ["O", 0.9104, 0.4548, 0.7001], ["Si", 0.8118, 0.8869, 0.3163], ["La", 0.3788, 0.3294, 0.3503], ["La", 0.4093, 0.9294, 0.4302], ["O", 0.7148, 0.8205, 0.2659], ["O", 0.5899, 0.2643, 0.6797], ["O", 0.3908, 0.2354, 0.5195], ["O", 0.5976, 0.4661, 0.3189], ["O", 0.5961, 0.0361, 0.2737], ["Si", 0.7475, 0.2645, 0.825], ["La", 0.8373, 0.3686, 0.4215], ["Si", 0.0081, 0.5519, 0.6575], ["O", 0.0685, 0.8781, 0.3642], ["Si", 0.2761, 0.6809, 0.517], ["O", 0.6167, 0.1574, 0.8465], ["O", 0.3334, 0.3071, 0.8098], ["O", 0.7778, 0.0056, 0.7502], ["Si", 0.2955, 0.0821, 0.5135], ["O", 0.4705, 0.95, 0.6352], ["Si", 0.2616, 0.5614, 0.2448], ["La", 0.11, 0.0618, 0.4236], ["O", 0.029, 0.2012, 0.4091], ["O", 0.8352, 0.2121, 0.6706], ["O", 0.7363, 0.2593, 0.7567], ["La", 0.7233, 0.5084, 0.5147], ["Si", 0.6239, 0.3491, 0.3138], ["O", 0.4961, 0.2319, 0.3423], ["O", 0.2564, 0.6346, 0.3712], ["Si", 0.5839, 0.2007, 0.7328], ["Si", 0.1, 0.9721, 0.3149], ["O", 0.3523, 0.8379, 0.2558], ["O", 0.0362, 0.6144, 0.3908], ["La", 0.1621, 0.7481, 0.3067], ["O", 0.0792, 0.4083, 0.5425], ["O", 0.8678, 0.248, 0.8385], ["O", 0.224, 0.413, 0.2331], ["O", 0.3118, 0.2725, 0.4322], ["O", 0.7529, 0.5014, 0.4302], ["Si", 0.8216, 0.8611, 0.499], ["O", 0.1819, 0.9451, 0.274], ["La", 0.8363, 0.6285, 0.3614], ["O", 0.9138, 0.8149, 0.7109], ["La", 0.6021, 0.8845, 0.5836], ["Si", 0.7325, 0.5048, 0.8455], ["O", 0.7178, 0.1682, 0.3783], ["O", 0.1059, 0.2818, 0.8176], ["Si", 0.6502, 0.872, 0.7544], ["O", 0.5437, 0.8493, 0.7073], ["La", 0.7622, 0.0388, 0.4234], ["O", 0.8165, 0.2096, 0.4842], ["O", 0.5901, 0.4704, 0.5896], ["Si", 0.0328, 0.7944, 0.7028], ["O", 0.3648, 0.5987, 0.2946], ["O", 0.2671, 0.6837, 0.8734], ["O", 0.3253, 0.1454, 0.648], ["Si", 0.2243, 0.4357, 0.5488], ["La", 0.3887, 0.302, 0.7161], ["O", 0.7602, 0.7766, 0.3601], ["O", 0.9272, 0.494, 0.5033], ["Si", 0.2415, 0.7934, 0.7615], ["O", 0.0754, 0.0459, 0.6182], ["Si", 0.578, 0.566, 0.6286], ["O", 0.7788, 0.9947, 0.3309], ["O", 0.2323, 0.6942, 0.4591], ["O", 0.3205, 0.8937, 0.8037], ["O", 0.0018, 0.6823, 0.6628], ["O", 0.3438, 0.0251, 0.5576], ["O", 0.3726, 0.0324, 0.8928], ["La", 0.3345, 0.569, 0.6744], ["La", 0.7778, 0.2124, 0.2978], ["La", 0.427, 0.064, 0.2757], ["O", 0.2366, 0.6593, 0.7746], ["O", 0.972, 0.3104, 0.7503], ["O", 0.9627, 0.333, 0.3482], ["Si", 0.471, 0.9269, 0.6954], ["O", 0.3461, 0.6571, 0.2018], ["O", 0.6585, 0.1003, 0.5696], ["O", 0.7227, 0.554, 0.7887], ["O", 0.2557, 0.344, 0.5159], ["Si", 0.3121, 0.5464, 0.3511], ["La", 0.4476, 0.2347, 0.858], ["O", 0.2654, 0.4067, 0.7377], ["O", 0.8332, 0.6191, 0.8821], ["Si", 0.0042, 0.3275, 0.8113], ["O", 0.5507, 0.841, 0.403], ["O", 0.3832, 0.9234, 0.3465], ["O", 0.1494, 0.6425, 0.5513], ["O", 0.3191, 0.8355, 0.7068], ["O", 0.3855, 0.811, 0.5389], ["Si", 0.0495, 0.96, 0.5662], ["O", 0.9571, 0.9433, 0.2973], ["H", 0.1473, 0.3532, 0.2497], ["H", 0.9191, 0.5799, 0.2631], ["H", 0.7099, 0.7463, 0.2513], ["H", 0.3501, 0.7843, 0.2271], ["H", 0.9174, 0.6675, 0.8691], ["H", 0.2863, 0.9776, 0.9029], ["H", 0.7051, 0.6219, 0.7847], ["H", 0.2494, 0.6452, 0.9072]]}, "structure_after_r2scan": {"lattice_angstrom": [[12.271, 0.0, 0.0], [-6.135, 10.627, 0.0], [0.0, 0.0, 26.18]], "sites_fractional": [["Mo", 0.2702, 0.7706, 0.059], ["Te", 0.9376, 0.421, 0.9855], ["Te", 0.9364, 0.4174, 0.13], ["Mo", 0.4533, 0.0874, 0.058], ["Te", 0.1034, 0.7526, 0.9869], ["Te", 0.1039, 0.7531, 0.1312], ["Mo", 0.2718, 0.2686, 0.0595], ["Te", 0.9376, 0.9165, 0.9855], ["Te", 0.9362, 0.9183, 0.1306], ["Mo", 0.4564, 0.5868, 0.0592], ["Te", 0.1065, 0.2523, 0.9862], ["Te", 0.103, 0.2511, 0.1289], ["Mo", 0.5906, 0.9035, 0.0578], ["Te", 0.2721, 0.5865, 0.9984], ["Te", 0.269, 0.5855, 0.1197], ["Mo", 0.589, 0.4042, 0.059], ["Te", 0.2684, 0.0854, 0.997], ["Te", 0.2703, 0.084, 0.1218], ["Mo", 0.7714, 0.7692, 0.058], ["Te", 0.4374, 0.4186, 0.9876], ["Te", 0.4389, 0.4196, 0.1313], ["Mo", 0.9555, 0.0839, 0.0571], ["Te", 0.605, 0.752, 0.9862], ["Te", 0.606, 0.7551, 0.1308], ["Mo", 0.7711, 0.2688, 0.0571], ["Te", 0.4386, 0.9203, 0.9873], ["Te", 0.4418, 0.9217, 0.1291], ["Mo", 0.9549, 0.5858, 0.0588], ["Te", 0.6028, 0.2543, 0.9868], ["Te", 0.6052, 0.2523, 0.1298], ["Mo", 0.0859, 0.9016, 0.059], ["Te", 0.7719, 0.5856, 0.9967], ["Te", 0.7722, 0.5873, 0.1216], ["Mo", 0.0855, 0.4012, 0.0574], ["Te", 0.7733, 0.0859, 0.9948], ["Te", 0.7734, 0.0867, 0.1194], ["O", 0.6559, 0.7453, 0.7363], ["La", 0.4565, 0.9305, 0.849], ["O", 0.1716, 0.372, 0.3512], ["Si", 0.1543, 0.0461, 0.6634], ["O", 0.5936, 0.2631, 0.2624], ["O", 0.2156, 0.406, 0.6134], ["O", 0.0581, 0.4633, 0.8385], ["O", 0.4541, 0.4648, 0.6783], ["Si", 0.2044, 0.5721, 0.8303], ["O", 0.8814, 0.8935, 0.5514], ["O", 0.4977, 0.64, 0.6152], ["O", 0.0703, 0.4227, 0.4298], ["La", 0.5643, 0.6614, 0.4319], ["O", 0.9212, 0.6283, 0.2854], ["La", 0.5152, 0.835, 0.2948], ["O", 0.6622, 0.8439, 0.5081], ["Si", 0.0377, 0.3095, 0.3846], ["Si", 0.6506, 0.1307, 0.5112], ["O", 0.6178, 0.4453, 0.8805], ["O", 0.7412, 0.6889, 0.4898], ["O", 0.1617, 0.0961, 0.3401], ["O", 0.131, 0.584, 0.6621], ["O", 0.122, 0.9018, 0.6786], ["O", 0.1683, 0.5723, 0.2572], ["O", 0.1238, 0.1152, 0.7086], ["La", 0.2121, 0.81, 0.6086], ["Si", 0.2376, 0.3637, 0.8016], ["Si", 0.7459, 0.7623, 0.6864], ["O", 0.5508, 0.0166, 0.474], ["O", 0.7611, 0.8795, 0.6524], ["O", 0.7821, 0.4041, 0.8348], ["O", 0.2857, 0.5013, 0.8289], ["O", 0.2794, 0.5407, 0.5253], ["La", 0.9071, 0.0759, 0.688], ["O", 0.5048, 0.0328, 0.7395], ["O", 0.0507, 0.8239, 0.5759], ["Si", 0.1178, 0.5707, 0.4172], ["La", 0.4983, 0.1678, 0.5977], ["O", 0.7359, 0.3782, 0.3385], ["O", 0.9215, 0.4614, 0.6056], ["O", 0.6208, 0.2469, 0.519], ["O", 0.4736, 0.4423, 0.4823], ["O", 0.5455, 0.8396, 0.8018], ["O", 0.3772, 0.5126, 0.3969], ["O", 0.4905, 0.2264, 0.7764], ["O", 0.6922, 0.6329, 0.6554], ["O", 0.8663, 0.9224, 0.4528], ["O", 0.266, 0.999, 0.4567], ["Si", 0.984, 0.4678, 0.5496], ["Si", 0.3422, 0.3137, 0.4901], ["O", 0.1239, 0.0273, 0.5217], ["Si", 0.8486, 0.3021, 0.7184], ["O", 0.0655, 0.7447, 0.7518], ["O", 0.8905, 0.4447, 0.7039], ["Si", 0.7886, 0.8655, 0.3158], ["La", 0.3515, 0.3063, 0.3561], ["La", 0.3862, 0.9031, 0.4215], ["O", 0.6992, 0.7921, 0.2647], ["O", 0.5663, 0.2389, 0.6825], ["O", 0.3646, 0.2062, 0.5209], ["O", 0.5625, 0.444, 0.3229], ["O", 0.5718, 0.0227, 0.2644], ["Si", 0.7374, 0.259, 0.8277], ["La", 0.8052, 0.3432, 0.423], ["Si", 0.983, 0.535, 0.6585], ["O", 0.0397, 0.8549, 0.3665], ["Si", 0.2467, 0.6513, 0.5211], ["O", 0.6067, 0.1573, 0.8507], ["O", 0.3221, 0.3016, 0.8146], ["O", 0.7564, 0.9906, 0.748], ["Si", 0.2712, 0.053, 0.5129], ["O", 0.4429, 0.9511, 0.6391], ["Si", 0.2965, 0.5714, 0.247], ["La", 0.0789, 0.0372, 0.4262], ["O", 0.9972, 0.1755, 0.4085], ["O", 0.8237, 0.2055, 0.6746], ["O", 0.7188, 0.245, 0.7599], ["La", 0.6846, 0.4775, 0.5153], ["Si", 0.5947, 0.3316, 0.316], ["O", 0.4684, 0.2089, 0.3434], ["O", 0.2218, 0.6095, 0.3703], ["Si", 0.565, 0.1863, 0.7375], ["Si", 0.0758, 0.9515, 0.3179], ["O", 0.2942, 0.8385, 0.2357], ["O", 0.0096, 0.5941, 0.3974], ["La", 0.1442, 0.7263, 0.2994], ["O", 0.0446, 0.3758, 0.5453], ["O", 0.8538, 0.2373, 0.8426], ["O", 0.2675, 0.4322, 0.2245], ["O", 0.276, 0.2427, 0.4368], ["O", 0.7248, 0.4809, 0.4311], ["Si", 0.7914, 0.8358, 0.5012], ["O", 0.1575, 0.9271, 0.2764], ["La", 0.8296, 0.6195, 0.3668], ["O", 0.8861, 0.7968, 0.7104], ["La", 0.5731, 0.8599, 0.5858], ["Si", 0.7374, 0.5094, 0.8438], ["O", 0.683, 0.1406, 0.3771], ["O", 0.0915, 0.2722, 0.822], ["Si", 0.6261, 0.8595, 0.7509], ["O", 0.5254, 0.8445, 0.7025], ["La", 0.731, 0.011, 0.421], ["O", 0.7835, 0.1795, 0.4825], ["O", 0.5608, 0.4487, 0.5914], ["Si", 0.003, 0.7731, 0.702], ["O", 0.3594, 0.5743, 0.3051], ["O", 0.2621, 0.6817, 0.8743], ["O", 0.3017, 0.1243, 0.6503], ["Si", 0.1895, 0.4031, 0.5533], ["La", 0.3636, 0.2787, 0.7188], ["O", 0.7403, 0.7583, 0.3609], ["O", 0.8903, 0.4603, 0.5064], ["Si", 0.2093, 0.7732, 0.7629], ["O", 0.0536, 0.0256, 0.6176], ["Si", 0.5498, 0.543, 0.6308], ["O", 0.7491, 0.9709, 0.3266], ["O", 0.2156, 0.6693, 0.4612], ["O", 0.2754, 0.8743, 0.8064], ["O", 0.9711, 0.6628, 0.661], ["O", 0.3152, 0.9953, 0.5583], ["O", 0.3529, 0.0391, 0.8831], ["La", 0.3054, 0.5436, 0.6754], ["La", 0.7496, 0.1961, 0.298], ["La", 0.4011, 0.0498, 0.2729], ["O", 0.2111, 0.6432, 0.7771], ["O", 0.959, 0.3105, 0.7557], ["O", 0.9321, 0.3147, 0.3511], ["Si", 0.4458, 0.9178, 0.6979], ["O", 0.4143, 0.6959, 0.2234], ["O", 0.6309, 0.0705, 0.5687], ["O", 0.7059, 0.537, 0.7859], ["O", 0.2274, 0.3135, 0.5225], ["Si", 0.2826, 0.5202, 0.3574], ["La", 0.4521, 0.2532, 0.864], ["O", 0.245, 0.3874, 0.7406], ["O", 0.8551, 0.6353, 0.8687], ["Si", 0.9911, 0.32, 0.8164], ["O", 0.5272, 0.8139, 0.399], ["O", 0.3635, 0.8904, 0.3363], ["O", 0.1148, 0.6125, 0.5512], ["O", 0.2959, 0.8207, 0.7104], ["O", 0.3533, 0.7757, 0.5484], ["Si", 0.0247, 0.936, 0.5662], ["O", 0.9359, 0.927, 0.2988], ["H", 0.1788, 0.3694, 0.2262], ["H", 0.8834, 0.5529, 0.2651], ["H", 0.6847, 0.7089, 0.2573], ["H", 0.3149, 0.7863, 0.2148], ["H", 0.9213, 0.6869, 0.8448], ["H", 0.2684, 0.9805, 0.8714], ["H", 0.6846, 0.6021, 0.7808], ["H", 0.2607, 0.6523, 0.909]]}, "definitions": "The barrier for holes is the channel's valence edge less the insulator's, and that for electrons is the insulator's conduction edge less the channel's. By our own rule, the glass's valence edge passes over one filled level for every 20 anions, which in oxides usually puts it 0.2 to 0.7 eV under the highest, and with nitrogen can put it further. Its conduction edge passes over up to as many empty levels that are spread over fewer than ten atoms.", "run_times": ["r²SCAN and HSE06 on the channel in our DFT code, 2 runs (3 to 12 atoms): 17 to 235 s each on 16 vCPUs (AMD EPYC, Intel Xeon).", "melt, quench and vibrations of the glass with PET-MAD, 6 runs (112 atoms): 1,949 to 2,708 s each on 4 vCPUs (AMD EPYC).", "r²SCAN relaxation of the glass in our DFT code, 6 runs (112 atoms): 209 to 543 s each on 16 vCPUs (AMD EPYC).", "levels of the glass in our DFT code, once with HSE06 and twice with dielectric-dependent PBE0, 6 runs (112 atoms): 307 to 638 s each on 16 vCPUs (AMD EPYC).", "melt and quench of the film with PET-MAD, 16 runs (152 atoms): 1,329 to 2,670 s each on 4 vCPUs (AMD EPYC, Intel Xeon).", "relaxation of the sheet on the film with PET-MAD and D3, 16 runs (188 atoms): 580 to 954 s each on 4 vCPUs (AMD EPYC).", "r²SCAN+rVV10 relaxation of the stack in our DFT code, 16 runs (188 atoms): 109 to 526 s each on 16 vCPUs (AMD EPYC, Intel Xeon)."]}